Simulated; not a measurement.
{"formula": "Li4Ca2MgSi2N6", "space_group": "C2/m", "property": "surface energy and band edges", "of": {"face": "(0 0 1)", "termination": "Li2Si, with N at 0.34 Å beneath it as cut"}, "method": {"name": "r²SCAN on a slab, with HSE06 for the band edges that are marked so", "program": "dft", "known_error": "In our tests on ten faces, ionisation energies were on average 0.4 eV off in HSE06 and 0.8 in r²SCAN, and up to 1.1 and 1.7 too low (MgO), and seven faces' affinities 0.3 and 0.4 eV off on average, and up to 0.9 and 1.2; the surface energy is untested."}, "notes": ["The band edges are the crystal's own, and leave out the face's states in the gap.", "The cut breaks 13.9 Li–N (2.11 Å) and 7.0 Si–N (1.79 Å) bonds per nm², for the two new faces together.", "The slab is bare and stoichiometric. A learned potential (PET-OMat) chose its cut and starting positions, from which r²SCAN relaxed it, with its middle held. A reconstruction may have been missed.", "The remaining notes are on the crystal's structure and ground state.", "The gap in r²SCAN is typically 20 to 30% too narrow, by our tests."], "caution": "Some of these results are doubtful; see the notes after them.", "values": {"surface_energy_J_per_m2": 1.26, "ionisation_energy_eV": 3.61, "electron_affinity_eV": -0.19, "ionisation_energy_hse06_eV": 4.07, "electron_affinity_hse06_eV": -0.52, "gap_at_face_eV": 2.44, "empty_surface_states_below_conduction_bottom_eV": 1.36, "tensile_surface_stress_averaged_over_directions_N_per_m": 1.2, "outer_atoms_move_out_from_slab_middle_A": {"Si": -0.24, "Li": 0.14}}, "structure": {"cell": {"a": 5.876, "b": 9.774, "c": 5.597, "beta": 94.88}, "sites": [["Li", "8j", 0.1611, 0.1711, 0.6244], ["Ca", "4g", 0, 0.3221, 0], ["Mg", "2a", 0, 0, 0], ["Si", "4i", 0.3213, 0, 0.3674], ["N", "4i", 0.378, 0, 0.6873], ["N", "8j", 0.1776, 0.1442, 0.2521]], "relaxed_in": "r²SCAN", "starting_structure": "a calculated one from the Materials Project", "slab": {"atoms": 45, "thickness_A": 16.7, "surface_cell": {"a": 5.7, "b": 5.7, "gamma": 118.0}}}, "ground_state": {"method": "r²SCAN", "program": "dft", "energy_above_hull_meV_per_atom": 0, "magnetic_order": "none"}, "notes_on_the_results": {"notes": ["The lowest of the face's empty states lies only 1.18 eV under the vacuum level, and so may reach well outside the face."]}, "run_times": {"this_property": ["The learned potential PET-OMat, first guess at the structure, which DFT may not use (15 atoms): 10 s on 4 vCPUs (AMD EPYC).", "The learned potential PET-OMat, screening and relaxations of candidate slabs, 3 runs (at most 128 atoms): from 94 s (1 face) to 11 min (14 faces) on 16 vCPUs, summing to 15 min.", "r²SCAN relaxation in a fixed cell, 6 runs (9 k-points, cell with vacuum): from 10 s (30 atoms, 6 steps) to 36 s (90 atoms, 7 steps) on 16 vCPUs (AMD EPYC), summing to 2.3 min.", "r²SCAN single point, 6 runs (cell with vacuum): from 11 s (45 atoms, 6 k-points) to 22 s (75 atoms, 12 k-points) on 16 vCPUs (AMD EPYC), summing to 92 s.", "r²SCAN single point, 6 runs: from 7 s (15 atoms, 81 k-points) to 20 s (60 atoms, 4 k-points, cell with vacuum) on 4 vCPUs (AMD EPYC), summing to 74 s.", "r²SCAN single point with band energies, 3 runs (cell with vacuum): from 22 s (45 atoms, 16 k-points, bands at 24 k-points) to 97 s (75 atoms, 12 k-points, bands at 29 k-points) on 16 vCPUs, summing to 2.6 min.", "r²SCAN single point with band energies, 2 runs (15 atoms, bands at 1 k-point): 7 s (36 k-points) and 8 s (60 k-points) on 4 vCPUs (AMD EPYC).", "HSE06 single point with band energies (15 atoms, 36 k-points, bands at 5 k-points): 14 s on 16 vCPUs (AMD EPYC).", "HSE06 single point, 3 runs (cell with vacuum): from 26 s (30 atoms, 9 k-points) to 48 s (60 atoms, 4 k-points) on 16 vCPUs, summing to 2.0 min.", "Together these used 6.4 vCPU-hours.", "These runs were for 3 cuts of its faces together."]}}